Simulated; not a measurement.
{"formula": "SmMoO4Cl", "space_group": "C2/m", "property": "refractive index and optical absorption", "method": {"name": "r²SCAN by independent particles, moved to HSE06's gap, without excitons, local fields, phonons or spin–orbit coupling", "program": "our DFT code"}, "notes": ["The 4f electrons of Sm are held in the core, so every transition from or to them is missing, and the real crystal can absorb light below these onsets.", "The onsets share the error of HSE06's gap. In our tests on 25 oxides of early transition metals to which it gave 2 to 4 eV, HSE06 missed the measured gap, mostly an edge of absorption, by 0.4 eV on average, and was usually too wide.", "Coordinates of k are in the reciprocal axes of the conventional cell.", "The remaining notes are on the crystal's structure and ground state.", "Sm is calculated as trivalent, with its 4f electrons held in the core, so their moment and levels are left out. Its PAW file is pslibrary's, regenerated with an added f projector that was set by agreement with VASP.", "Sm's empty 4f level may really lie below the conduction band, and narrow the gap.", "The gap in r²SCAN is usually too narrow, unless a real 4f level lies inside it."], "structure": {"cell": {"a": 10.383, "b": 7.38, "c": 6.918, "beta": 106.84}, "sites": [["Sm", "4i", 0.2229, 0, 0.1125], ["Mo", "4i", 0.3626, 0, 0.7324], ["O", "4i", 0.2947, 0, 0.4709], ["O", "4i", 0.4617, 0, 0.2053], ["O", "8j", 0.1969, 0.3142, 0.1513], ["Cl", "4i", 0.0104, 0, 0.7621]], "relaxed_in": "r²SCAN", "starting_structure": "a calculated one from the Materials Project"}, "values": {"refractive_index_at_long_wavelengths": 1.94, "electronic_permittivity": 3.75, "refractive_index_at_589_nm": 1.98, "refractive_index_at_589_nm_by_polarisation": {"along b": 1.89, "at 7° from c": 2.02, "nearly perpendicular to the bc plane": 2.03}, "birefringence_at_long_wavelengths": 0.122, "birefringence_at_589_nm": 0.134, "abbe_number": 29, "onset_of_direct_absorption_at_1_per_μm_eV": 4.53, "onset_above_band_gap_eV": 0.62, "onset_of_direct_absorption_at_10_per_μm_eV": 5.14, "direct_absorption_at_589_nm_per_μm": 0, "efficiency_of_an_ideal_solar_cell_0.5_μm_thick_by_direct_absorption_percent": 0.0}, "ground_state": {"method": "r²SCAN", "program": "our DFT code", "energy_above_hull_meV_per_atom": 0, "magnetic_order_without_4f_moments": "none"}, "notes_on_the_results": {"notes": ["Every transition is moved up by 0.88 eV, which makes the least direct gap 4.28 eV, as in HSE06. The band gap in HSE06 is 3.92 eV, and without phonons nothing is absorbed between the two.", "The transition across r²SCAN's least direct gap, at a point near k = (0.04, 0, 0.11), is forbidden or nearly so: its Kane energy 2|p|²/m is under 0.01 eV. The first transition at that point whose mean Kane energy is 1 eV or more lies 1.51 eV higher.", "Some polarisation reaches 1 per μm at 4.51 eV, and at 4.64 eV all of them do, a spread of 0.13 eV. The first polarisation lies nearly perpendicular to the bc plane and the last nearly perpendicular to the ab plane, 84° apart.", "Up to 11 eV, the mean ε₂, smoothed, has peaks of 4.7 at 6.1 eV, 4.8 at 8.1 eV and 5.9 at 9.1 eV."], "on_the_method": {"known_error": "We have no test with 4f electrons held in the core, and in our tests on 54 other crystals with direct gaps over 1.2 eV, it missed the refractive index measured below the gap by 3% on average."}}, "run_times": {"this_property": ["Our DFT code, HSE06 single point with band energies (14 atoms, 3×3×3 k-mesh, bands at 7 k-points): 67 s on 16 vCPUs (AMD EPYC).", "Our DFT code, r²SCAN single point with independent-particle optics, 2 runs (14 atoms, 75 k-points): 25 s (1 k-point for the optics, 45 empty bands) and 8.3 min (71 empty bands) on 4 vCPUs.", "Together these used 53 vCPU-minutes."]}}